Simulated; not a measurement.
{"series": "Guests put into the same voids of amorphous W₂C, in which only the guest changes", "guest": "Ge", "host": "amorphous W₂C", "what": "One extra Ge atom, put in turn into each cell's roomiest void and the roomiest that lies 4.5 Å or more from that, and the lowest way that was found out of the place in which it comes to rest. That can be the site of a host atom, which it has pushed away. These are single hops, often uphill or with neighbours moving too, and not a path across the film.", "method": "Plane-wave PAW DFT in our DFT code, in neutral cells at the host's own lattice, with a Gaussian smearing of 0.1 eV and no vibrational terms. r²SCAN relaxed the atoms to about 0.025 eV/Å, and ran climbing-image elastic bands to 0.06, at the one k-point (¼, ¼, ¼) and without the program's default test that a top has only one unstable direction. Its energies are single points with a search for lower electronic states, on a shifted 2×2×2 mesh, with a smooth cutoff centred on 510 eV, and are extrapolated to no smearing. PBEsol and RPBE have the same structures, scaled to the host's volume in that functional, with no relaxation or search of their own, so a very low barrier can come out negative. They start from r²SCAN's state, or for a foreign guest from V to Ni afresh, with a moment on it.", "search": "The learned potential PET-MAD-S 1.6 let the guest fall, up to six times, to any lower state that it found within 2 Å or behind a barrier under 0.3 eV. It then pulled it in up to 16 directions until it rested in a well 2 Å or more away, and relaxed up to six of those paths. r²SCAN ran up to four of the lowest. From r²SCAN's start, another learned potential then made bands to up to 32 points around the guest, and r²SCAN ran up to three of the lowest. Where r²SCAN met a lower start, both searches proposed again from there, for up to six rounds in all. r²SCAN's lowest band from the last start that moves the guest 1.8 Å or more is given, with any that ends in a well preferred.", "definitions": "The solution energy is the cell's with the guest, less the host's and that of an atom of the guest's element. Where the host relaxed to a lower state once the guest was taken out, that state is the reference (host_settled_by_eV). The barrier is the path's top over its start, and the top over the element is the sum of those two. Any settling of the glass along the path counts in its top and end. Where the guest's resting place includes the chief moves of a still lower state, which the same cell reached once a guest was taken out in another run, that one is the reference (host_settled_in_another_run_by_eV). An element's reference is its crystal, relaxed in each functional: diamond-type Ge. A rate is (kT/h) exp(−barrier/kT), with that prefactor assumed, for a guest that is already at the start. It ignores the hop back, and so is no rate of diffusion. Neighbours lie within 0.45 Å of the sum of the two covalent radii. Charges and volumes are Bader's, and are null where the program warned of unstable basins at or beside the guest, and for Be, whose charges proved erratic. Moments are Hirshfeld's, and in a host that is otherwise no magnet a small one on the cell alone may be an artefact. atoms_near lists those within 3.6 Å of the guest, by their x, y and z from it in Å. band is at the one k-point, and gives each image's distance of the guest from its start in Å, and its energy in eV. Of the other bands, an unfinished one was usually stopped as too high, so its top is no saddle, and one to no well ends under 0.05 eV below its top. band's_warnings are the program's own codes. estimated_change_at_a_relaxed_volume_eV comes from the pressures and the bulk modulus, and isn't included in any value.", "lab_check": "This missed its check. It rests on three loose measurements of Cu's activation energy, with a mark of 25% on average. The last probably includes the energy of solution, and our mean top over the element is 58% under it. We found no value that we could use for amorphous Ta–N, Ta–Si–N, Ti–Si–N, W–N or a carbide. In 32 scored cases in metallic glasses the same barrier was on average 53% off, and too low in all. So these single hops' barriers and rates shouldn't be taken for those of long-range diffusion. No solution energy was checked.", "known_errors": "Sites differ, so in nitrides and carbides a case's mean solution energy has a standard error of about 0.24 eV (34% of its typical size), and its mean barrier one of 0.23 eV (18%). In other hosts those are 0.16 eV (26%) and 0.18 eV (16%). A missed path leaves a barrier too high, and a missed site leaves a solution energy too high and usually its barrier too low. A settling of the glass that no run exposed counts as binding, and leaves a solution energy too low. The later rounds of the search lowered the first round's top by over 0.1 eV in 161 of 791 voids. In 5% of hops the motion across the top is chiefly the host's, so the barrier of the guest's own step may differ. In 15 cases, a search twice as hard from another seed moved 90 solution energies by a mean of 0.24 eV (31% of their mean size): 22 down and 14 up by over 0.1 eV, and at worst by 2.0. It moved 88 barriers by a mean of 0.29 eV (22% of their mean size): 22 down and 24 up by over 0.1 eV, and at worst by 2.5. It moved those 15 cases' mean barriers by a mean of 0.16 eV (12% of their mean size). Going from the one k-point to the mesh moved 1309 barriers of voids and vacancies by a mean of 0.05 eV (5% of their mean size), and a 3×3×3 mesh then moved 16 voids' barriers by a mean of 0.02 eV (1% of their mean size). VASP's r²SCAN, on the same structures, differed from 23 barriers by a mean of 0.005 eV (0.5% of their mean size). The test of a top's order left 13 voids' barriers unchanged, 12 of them in metallic glasses. Three more, in trial cells of nitrides, gave no comparison, as the repeat found a lower start. No larger cell was tried.", "the_host": {"cells": "3 periodic cells with no surface, chosen from four or five for a low energy and no strong Bragg peak, though so small a cell can be partly ordered or demixed. Learned potentials quenched them from the melt (NEP89, under 1 GPa, at about 200 and 800 K/ps). The learned PET-MAD-S 1.6 annealed each briefly and kept whichever of 510 or more local disturbances, swaps of unlike atoms among them, lowered it, and r²SCAN relaxed it to about zero stress. Such a glass can still settle further, and a deposited film can be more porous, less pure or crystalline.", "atoms_in_a_cell": {"C": 36, "W": 72}, "in_r²SCAN_without_spin": {"density_g_cm3": 16.52, "one_cell's_rough_bulk_modulus_GPa": 310, "states_at_the_Fermi_level_per_eV_and_atom": 0.44, "mean_Bader_charges_e": {"C": -1.6, "W": 0.8}}}, "over_the_voids": {"solution_energy_eV": {"count": 6, "mean": {"r²SCAN": 1.08, "PBEsol": 0.79, "RPBE": 1.1}, "r²SCAN's_range": [0.05, 2.07], "r²SCAN's_standard_error": 0.26, "methods'_agreement_beyond_0.05_eV": {"on_each_member's_sign": {"agree": 5, "disagree": 0, "too_close_to_tell": 1}, "on_each_pair's_order": {"agree": 12, "disagree": 1, "too_close_to_tell": 2}}}, "barrier_eV": {"count": 6, "mean": {"r²SCAN": 2.36, "PBEsol": 2.37, "RPBE": 2.19}, "r²SCAN's_range": [1.36, 3.82], "r²SCAN's_standard_error": 0.38, "methods'_agreement_beyond_0.05_eV": {"on_each_member's_sign": {"agree": 6, "disagree": 0}, "on_each_pair's_order": {"agree": 14, "disagree": 0, "too_close_to_tell": 1}}}, "top_over_the_element_eV": {"count": 6, "mean": {"r²SCAN": 3.44, "PBEsol": 3.16, "RPBE": 3.29}, "r²SCAN's_range": [2.48, 4.2], "r²SCAN's_standard_error": 0.29, "methods'_agreement_beyond_0.05_eV": {"on_each_member's_sign": {"agree": 6, "disagree": 0}, "on_each_pair's_order": {"agree": 14, "disagree": 0, "too_close_to_tell": 1}}}}, "voids": [{"cell": 1, "solution_energy_eV": {"r²SCAN": 2.07, "PBEsol": 1.66, "RPBE": 2.05}, "barrier_eV": {"r²SCAN": 1.84, "PBEsol": 2.02, "RPBE": 1.71}, "top_over_the_element_eV": {"r²SCAN": 3.91, "PBEsol": 3.68, "RPBE": 3.76}, "end_over_start_eV": {"r²SCAN": 1.06, "PBEsol": 1.32, "RPBE": 1.0}, "log10_of_the_hop's_rate_per_s": {"100 °C": {"r²SCAN": -12.0, "PBEsol": -14.4, "RPBE": -10.2, "spread": 4.2}, "400 °C": {"r²SCAN": -0.6, "PBEsol": -2.0, "RPBE": 0.3, "spread": 2.3}}, "host_settled_in_another_run_by_eV": {"r²SCAN": 0.73}, "in_r²SCAN": {"start's_distance_from_the_void_Å": 0.9, "at_the_start": {"neighbours": {"W": {"count": 9, "shortest_Å": 2.4, "mean_Å": 2.66}}, "charge_e": -0.54, "volume_Å³": 13.9, "moment_μB": 0.0, "atoms_near": "W -1.10 0.39 -2.10; W 1.86 1.04 1.21; W 0.54 -1.62 1.79; W 0.28 -2.35 -1.08; W 2.09 -0.26 -1.60; W -1.74 2.04 0.28; C 0.51 2.60 0.52; W -2.42 -1.29 0.35; C 1.93 -2.06 0.04; C -2.74 0.43 -0.72; W -1.46 0.05 2.54; C 0.68 0.42 2.86; W 0.75 2.45 -1.53; C -1.47 -2.18 2.29; C -1.66 -3.02 -0.71; W -0.07 2.52 2.49"}, "host_atoms_displaced_over_1_Å_at_the_start": {"C": 2}, "rise_in_the_cell's_pressure_on_insertion_GPa": 2.25, "estimated_change_at_a_relaxed_volume_eV": {"solution_energy": -0.08, "barrier": -0.18}, "at_the_top": {"neighbours": {"W": {"count": 7, "shortest_Å": 2.37, "mean_Å": 2.65}}, "charge_e": -0.61, "volume_Å³": 16.1, "moment_μB": 0.0, "atoms_near": "W 0.51 1.81 1.44; W -1.13 -1.73 -1.16; W 0.70 0.41 -2.29; W -1.16 -0.66 2.10; W 2.02 -0.80 1.44; W -2.29 0.94 -1.84; C 0.35 -1.54 -2.74; W -0.49 2.92 -1.27; C -0.45 1.21 3.07; W 2.40 2.35 -0.54; C -0.84 3.22 0.71; C 3.33 0.65 0.52; W 1.95 -2.35 -1.60; C -0.76 -2.79 1.99"}, "moving_most_across_the_top": "the guest", "at_the_end": {"neighbours": {"W": {"count": 8, "shortest_Å": 2.38, "mean_Å": 2.67}}, "charge_e": -0.73, "volume_Å³": 16.0, "moment_μB": 0.0}, "jump_Å": 2.48, "neighbours_left_behind": 5, "other_atoms_that_moved_over_1_Å": ["C 2.7"], "band": [[0.0, 0.0], [0.0, 0.23], [0.1, 0.67], [0.1, 0.36], [0.2, 0.2], [0.2, 0.16], [0.4, 0.52], [0.8, 1.16], [1.5, 1.72], [2.1, 1.27], [2.5, 1.01]], "other_bands'_tops_eV": ["2.42 (unfinished)", "2.44 (unfinished)", "2.45 (unfinished)", "2.79 (unfinished)"], "proposed_paths_that_gave_no_band": 1, "moved_with_spin": false, "rise_in_the_cell's_pressure_from_start_to_top_GPa": 1.91}}, {"cell": 1, "took_the_site_of_a_host_atom": "W", "solution_energy_eV": {"r²SCAN": 1.17, "PBEsol": 0.99, "RPBE": 1.27}, "barrier_eV": {"r²SCAN": 3.02, "PBEsol": 3.26, "RPBE": 2.94}, "top_over_the_element_eV": {"r²SCAN": 4.2, "PBEsol": 4.25, "RPBE": 4.21}, "end_over_start_eV": {"r²SCAN": 2.8, "PBEsol": 3.1, "RPBE": 2.77}, "log10_of_the_hop's_rate_per_s": {"100 °C": {"r²SCAN": -27.9, "PBEsol": -31.1, "RPBE": -26.8, "spread": 4.3}, "400 °C": {"r²SCAN": -9.5, "PBEsol": -11.2, "RPBE": -8.9, "spread": 2.3}}, "host_settled_in_another_run_by_eV": {"r²SCAN": 0.63}, "in_r²SCAN": {"start's_distance_from_the_void_Å": 1.6, "at_the_start": {"neighbours": {"C": {"count": 1, "shortest_Å": 2.08, "mean_Å": 2.08}, "W": {"count": 9, "shortest_Å": 2.5, "mean_Å": 2.8}}, "charge_e": -0.05, "volume_Å³": 14.2, "moment_μB": 0.0, "atoms_near": "C -0.28 1.33 1.57; W -1.83 -1.58 -0.64; W 1.09 -1.60 -1.72; W 1.58 1.49 -1.48; W -0.92 2.51 0.04; C 1.71 -1.10 1.87; W -1.73 0.89 -2.02; W -2.02 0.07 2.01; C -0.83 -0.95 -2.65; W -0.10 -2.17 1.98; W 1.72 2.27 1.06; W 1.02 0.57 2.93; W 2.40 -2.44 0.43; C 2.35 -0.17 -2.56; C -1.55 -3.15 0.75"}, "host_atoms_displaced_over_1_Å_at_the_start": {"C": 1, "W": 3}, "rise_in_the_cell's_pressure_on_insertion_GPa": 2.81, "estimated_change_at_a_relaxed_volume_eV": {"solution_energy": -0.09, "barrier": -0.24}, "at_the_top": {"neighbours": {"W": {"count": 7, "shortest_Å": 2.33, "mean_Å": 2.55}}, "charge_e": -0.49, "volume_Å³": 14.9, "moment_μB": 0.0, "atoms_near": "W 2.23 -0.62 0.22; W -1.61 0.97 1.44; W 0.18 -0.99 -2.28; W -1.11 1.75 -1.49; W -2.29 -0.61 -1.02; W 1.12 0.75 2.27; C -0.75 -0.32 2.75; W 0.82 2.76 0.47; C -1.20 -2.43 -1.37; C 2.07 -1.86 -1.44; W 1.57 1.84 -2.21; W 0.70 -3.19 -0.53; C -2.91 1.62 -0.22; C 3.06 1.05 -0.87; C -1.81 -0.14 -3.05"}, "moving_most_across_the_top": "the guest", "at_the_end": {"neighbours": {"W": {"count": 8, "shortest_Å": 2.38, "mean_Å": 2.58}}, "charge_e": -0.59, "volume_Å³": 14.7, "moment_μB": 0.0}, "jump_Å": 2.54, "neighbours_left_behind": 6, "other_atoms_that_moved_over_1_Å": ["W 1.5"], "band": [[0.0, 0.0], [0.1, 0.42], [0.3, 1.17], [0.8, 1.7], [1.4, 2.6], [2.0, 3.21], [2.5, 3.06]], "other_bands'_tops_eV": ["3.21", "3.23", "3.23", "3.44 (unfinished)"], "moved_with_spin": false, "rise_in_the_cell's_pressure_from_start_to_top_GPa": 2.3}}, {"cell": 2, "solution_energy_eV": {"r²SCAN": 0.98, "PBEsol": 0.66, "RPBE": 1.09}, "barrier_eV": {"PBEsol": 1.52, "RPBE": 1.53}, "top_over_the_element_eV": {"r²SCAN": 2.66, "PBEsol": 2.18, "RPBE": 2.61}, "end_over_start_eV": {"r²SCAN": 0.89, "PBEsol": 1.02, "RPBE": 0.83}, "log10_of_the_hop's_rate_per_s": {"100 °C": {"r²SCAN": -9.9, "PBEsol": -7.6, "RPBE": -7.7, "spread": 2.3}, "400 °C": {"r²SCAN": 0.5, "PBEsol": 1.8, "RPBE": 1.7, "spread": 1.3}}, "in_r²SCAN": {"start's_distance_from_the_void_Å": 1.8, "at_the_start": {"neighbours": {"W": {"count": 7, "shortest_Å": 2.52, "mean_Å": 2.68}}, "charge_e": -0.35, "volume_Å³": 15.3, "moment_μB": 0.0}, "host_atoms_displaced_over_1_Å_at_the_start": {"C": 5}, "rise_in_the_cell's_pressure_on_insertion_GPa": 2.22, "estimated_change_at_a_relaxed_volume_eV": {"solution_energy": -0.06, "barrier": -0.02}, "at_the_top": {"neighbours": {"C": {"count": 1, "shortest_Å": 1.95, "mean_Å": 1.95}, "W": {"count": 7, "shortest_Å": 2.53, "mean_Å": 2.72}}, "charge_e": -0.05, "volume_Å³": 14.3, "moment_μB": 0.0}, "moving_most_across_the_top": "the guest", "at_the_end": {"neighbours": {"C": {"count": 1, "shortest_Å": 2.09, "mean_Å": 2.09}, "W": {"count": 6, "shortest_Å": 2.41, "mean_Å": 2.62}}, "charge_e": 0.04, "volume_Å³": 13.5, "moment_μB": 0.0}, "jump_Å": 2.42, "neighbours_left_behind": 4, "other_atoms_that_moved_over_1_Å": ["C 1.8", "W 1.6", "C 1.6", "C 1.3"], "band": [[0.0, 0.0], [0.6, 0.58], [0.4, 0.98], [1.1, 1.48], [1.8, 1.6], [2.4, 1.24], [2.4, 0.78]], "band's_warnings": ["neb_end_point"], "other_bands'_tops_eV": ["3.42", "3.65", "3.65", "3.96", "4.15 (unfinished)"], "moved_with_spin": false, "rise_in_the_cell's_pressure_from_start_to_top_GPa": 0.31}}, {"cell": 2, "solution_energy_eV": {"r²SCAN": 0.05, "PBEsol": -0.25, "RPBE": 0.05}, "barrier_eV": {"r²SCAN": 3.82, "PBEsol": 3.92, "RPBE": 3.54}, "top_over_the_element_eV": {"r²SCAN": 3.87, "PBEsol": 3.67, "RPBE": 3.59}, "end_over_start_eV": {"r²SCAN": 3.12, "PBEsol": 3.33, "RPBE": 2.94}, "log10_of_the_hop's_rate_per_s": {"100 °C": {"r²SCAN": -38.7, "PBEsol": -40.1, "RPBE": -34.9, "spread": 5.2}, "400 °C": {"r²SCAN": -15.5, "PBEsol": -16.2, "RPBE": -13.3, "spread": 2.9}}, "in_r²SCAN": {"start's_distance_from_the_void_Å": 0.8, "at_the_start": {"neighbours": {"W": {"count": 9, "shortest_Å": 2.54, "mean_Å": 2.76}}, "charge_e": -0.37, "volume_Å³": 15.1, "moment_μB": 0.0, "atoms_near": "W -1.57 1.18 1.61; W 0.02 -1.86 -1.75; W -1.95 -1.69 0.59; C 0.95 2.10 -1.30; W 1.17 2.14 1.05; W 2.39 -0.44 1.21; W -0.09 0.71 -2.65; W -1.38 2.36 -0.94; C 1.04 -1.42 2.40; W 0.64 -2.81 0.80; W 2.53 0.37 -1.71; C 3.05 1.27 0.28; C -0.84 3.12 1.01; C -2.31 0.90 -2.37; C -3.18 -0.19 1.31; W 0.67 0.50 3.36"}, "host_atoms_displaced_over_1_Å_at_the_start": {"C": 4}, "rise_in_the_cell's_pressure_on_insertion_GPa": 2.83, "estimated_change_at_a_relaxed_volume_eV": {"solution_energy": -0.11, "barrier": -0.23}, "at_the_top": {"neighbours": {"C": {"count": 1, "shortest_Å": 2.17, "mean_Å": 2.17}, "W": {"count": 7, "shortest_Å": 2.46, "mean_Å": 2.72}}, "charge_e": -0.14, "volume_Å³": 15.6, "moment_μB": 0.0, "atoms_near": "C 1.47 -0.12 1.59; W -1.79 0.90 -1.43; W 1.62 -1.91 0.20; W 0.33 -0.54 -2.48; W -0.24 -0.74 2.49; W -1.16 2.27 0.83; C -2.72 0.90 0.54; W 2.80 0.97 0.42; C -0.97 1.33 2.71; W 1.06 1.84 2.43; W -1.59 -2.77 0.82; C 1.56 -2.11 -2.07; W -1.72 -2.34 -1.85"}, "moving_most_across_the_top": "the guest", "at_the_end": {"neighbours": {"W": {"count": 7, "shortest_Å": 2.43, "mean_Å": 2.66}}, "charge_e": -0.39, "volume_Å³": 15.8, "moment_μB": 0.0}, "jump_Å": 2.46, "neighbours_left_behind": 5, "other_atoms_that_moved_over_1_Å": ["W 1.7"], "band": [[0.0, 0.0], [0.1, 0.34], [0.1, 1.05], [0.4, 2.39], [0.8, 3.13], [1.7, 3.74], [2.5, 3.09]], "other_bands'_tops_eV": ["4.52", "4.46 (unfinished)", "4.58 (unfinished)", "4.65 (unfinished)"], "moved_with_spin": false, "rise_in_the_cell's_pressure_from_start_to_top_GPa": 2.18}}, {"cell": 3, "solution_energy_eV": {"r²SCAN": 1.12, "PBEsol": 0.63, "RPBE": 1.01}, "barrier_eV": {"r²SCAN": 1.36, "PBEsol": 1.47, "RPBE": 1.25}, "top_over_the_element_eV": {"r²SCAN": 2.48, "PBEsol": 2.1, "RPBE": 2.25}, "end_over_start_eV": {"r²SCAN": 0.73, "PBEsol": 0.88, "RPBE": 0.71}, "log10_of_the_hop's_rate_per_s": {"100 °C": {"r²SCAN": -5.5, "PBEsol": -6.9, "RPBE": -3.9, "spread": 3.0}, "400 °C": {"r²SCAN": 3.0, "PBEsol": 2.2, "RPBE": 3.8, "spread": 1.6}}, "in_r²SCAN": {"start's_distance_from_the_void_Å": 0.7, "at_the_start": {"neighbours": {"C": {"count": 1, "shortest_Å": 2.22, "mean_Å": 2.22}, "W": {"count": 9, "shortest_Å": 2.46, "mean_Å": 2.79}}, "charge_e": -0.2, "volume_Å³": 14.6, "moment_μB": 0.0, "atoms_near": "C 0.41 0.03 -2.18; W 2.03 -1.33 0.42; W -2.38 0.12 0.99; W -0.41 -1.52 2.08; W -0.39 2.30 1.20; W 2.19 1.65 0.35; C -2.13 1.91 0.03; W -1.72 0.46 -2.30; W 0.02 -2.04 -2.15; W 0.68 2.09 -1.99; W 2.51 -0.34 -2.03; W 1.47 -0.04 2.95; W -2.00 -2.81 0.16; C 1.58 1.92 2.48; C -1.95 -0.34 2.98"}, "host_atoms_displaced_over_1_Å_at_the_start": {"C": 1}, "rise_in_the_cell's_pressure_on_insertion_GPa": 2.61, "estimated_change_at_a_relaxed_volume_eV": {"solution_energy": -0.09, "barrier": -0.17}, "at_the_top": {"neighbours": {"C": {"count": 2, "shortest_Å": 2.21, "mean_Å": 2.27}, "W": {"count": 7, "shortest_Å": 2.38, "mean_Å": 2.8}}, "charge_e": 0.04, "volume_Å³": 15.4, "moment_μB": 0.0, "atoms_near": "C -2.12 0.59 -0.07; C 0.46 -1.21 -1.95; W 0.30 -0.45 2.31; W 0.59 0.97 -2.14; W -2.21 -1.17 0.95; W 2.73 0.26 0.65; W -1.63 -0.75 -2.24; W -1.88 2.31 -1.06; W 2.02 -2.53 0.46; C -1.40 1.23 -2.83; C 0.09 3.06 -1.69; C 2.12 0.24 2.82; W 2.53 -1.47 -2.02"}, "moving_most_across_the_top": "the guest", "at_the_end": {"neighbours": {"C": {"count": 1, "shortest_Å": 2.32, "mean_Å": 2.32}, "W": {"count": 8, "shortest_Å": 2.43, "mean_Å": 2.79}}, "charge_e": -0.28, "volume_Å³": 15.7, "moment_μB": 0.0}, "jump_Å": 2.47, "neighbours_left_behind": 7, "other_atoms_that_moved_over_1_Å": ["W 1.9", "C 1.3"], "band": [[0.0, 0.0], [0.1, 0.59], [0.0, 0.89], [0.1, 0.88], [0.1, 1.19], [0.1, 1.04], [0.2, 1.06], [0.7, 1.47], [1.3], [2.0, 1.3], [2.5, 0.96]], "other_bands'_tops_eV": ["3.38 (unfinished)", "3.59 (unfinished)"], "proposed_paths_that_gave_no_band": 2, "moved_with_spin": false, "rise_in_the_cell's_pressure_from_start_to_top_GPa": 1.73}}, {"cell": 3, "solution_energy_eV": {"r²SCAN": 1.11, "PBEsol": 1.04, "RPBE": 1.16}, "barrier_eV": {"r²SCAN": 2.4, "PBEsol": 2.03, "RPBE": 2.17}, "top_over_the_element_eV": {"r²SCAN": 3.51, "PBEsol": 3.07, "RPBE": 3.33}, "end_over_start_eV": {"r²SCAN": 2.14, "PBEsol": 1.56, "RPBE": 1.83}, "log10_of_the_hop's_rate_per_s": {"100 °C": {"r²SCAN": -19.6, "PBEsol": -14.5, "RPBE": -16.4, "spread": 5.1}, "400 °C": {"r²SCAN": -4.8, "PBEsol": -2.0, "RPBE": -3.1, "spread": 2.8}}, "in_r²SCAN": {"start's_distance_from_the_void_Å": 1.4, "at_the_start": {"neighbours": {"W": {"count": 9, "shortest_Å": 2.46, "mean_Å": 2.74}}, "charge_e": -0.37, "volume_Å³": 14.4, "moment_μB": 0.0, "atoms_near": "W 1.36 -2.04 0.17; W -1.25 0.74 -2.01; C 1.90 1.34 1.11; W 0.05 1.73 1.95; W -0.65 -1.70 1.90; W -2.45 0.77 0.67; W 1.72 0.06 -2.11; W 1.37 2.27 -0.70; W 1.90 -0.33 2.51; W -0.35 -2.06 -2.44; C -2.70 -1.30 1.21; C 1.73 -2.02 -1.85; W -2.53 -1.98 -0.73; W 3.38 0.17 0.29; W -1.00 3.33 -0.09"}, "host_atoms_displaced_over_1_Å_at_the_start": {"C": 1, "W": 4}, "rise_in_the_cell's_pressure_on_insertion_GPa": 3.62, "estimated_change_at_a_relaxed_volume_eV": {"solution_energy": -0.18, "barrier": 0.04}, "at_the_top": {"neighbours": {"C": {"count": 1, "shortest_Å": 2.26, "mean_Å": 2.26}, "W": {"count": 9, "shortest_Å": 2.52, "mean_Å": 2.79}}, "charge_e": -0.11, "volume_Å³": 14.0, "moment_μB": 0.0, "atoms_near": "C -2.20 -0.39 -0.31; W 0.42 -2.14 1.27; W 1.99 -0.99 -1.20; W -1.75 1.67 -0.79; W 0.90 2.51 0.22; C 1.84 1.29 -1.49; C -1.10 2.17 1.30; W 0.20 1.00 2.57; W 2.62 0.51 1.05; W -2.46 0.41 1.58; W -1.80 -1.09 -2.21; W -0.05 1.48 -2.79; C 2.63 -1.58 1.14; W -2.35 -2.40 0.36; W 0.12 -3.01 -1.57"}, "moving_most_across_the_top": "C, 2.7 Å from the guest", "at_the_end": {"neighbours": {"C": {"count": 1, "shortest_Å": 2.07, "mean_Å": 2.07}, "W": {"count": 9, "shortest_Å": 2.48, "mean_Å": 2.8}}, "charge_e": -0.03, "volume_Å³": 14.1, "moment_μB": 0.0}, "jump_Å": 2.12, "neighbours_left_behind": 5, "other_atoms_that_moved_over_1_Å": ["C 1.9", "W 1.8", "C 1.5"], "band": [[0.0, 0.0], [0.2, 0.56], [0.5, 1.31], [0.8, 2.0], [1.3, 1.73], [1.7, 1.92], [1.8, 2.25], [1.9, 2.49], [2.0, 2.11], [2.0, 2.11], [2.1, 2.07]], "other_bands'_tops_eV": ["2.68", "4.17 (unfinished)", "5.22 (unfinished)", "3.37 (unfinished)"], "moved_with_spin": false, "rise_in_the_cell's_pressure_from_start_to_top_GPa": -0.48}}], "run_times": ["a search for paths on the learned potential PET-MAD-S 1.6 (109 atoms): 3,696 s on 16 vCPUs (AMD EPYC).", "r²SCAN relaxations and elastic bands in our DFT code, for a guest in a void, 13 runs (109 atoms): 36 to 142 s each on one H100.", "searches for saddles and their ends with a learned potential, and not DFT, 6 runs (109 atoms): 63 to 121 s each on one shared H100.", "searches for lower electronic states, and single points in r²SCAN, PBEsol and RPBE, in our DFT code, 6 runs (109 atoms): 74 to 81 s each on one H100.", "a search for paths on the learned potential PET-MAD-S 1.6 (109 atoms): 2,610 s on 4 vCPUs (AMD EPYC).", "r²SCAN relaxation of an element's crystal in our DFT code (2 atoms): 7 s on 8 vCPUs (AMD EPYC).", "PBEsol relaxation of an element's crystal in our DFT code (2 atoms): 6 s on 8 vCPUs (AMD EPYC).", "RPBE relaxation of an element's crystal in our DFT code (2 atoms): 7 s on 8 vCPUs (AMD EPYC).", "searches for lower electronic states, and single points in r²SCAN, PBEsol and RPBE, in our DFT code, 3 runs (108 atoms): 27 to 38 s each on one H200."]}